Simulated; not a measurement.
{"material": "GaN with Sc on 25% of the cation sites, as a (0001) film at +3% biaxial strain", "wanted": "its permittivity, stiffness and piezoelectric constants", "series": ["GaN with n Sc on cation sites, in a cell of 48 formula units, as a film at +3% strain: the number n changes", "GaN with 12 Sc on cation sites, in a cell of 48 formula units, as a film: the strain changes"], "method": "Plane-wave PAW DFT in our DFT code, at 0 K, in a neutral periodic cell of 48 formula units, Ga36Sc12N48, with a smooth cutoff centred at 570 eV (510 in HSE06). Structures were searched with the learned potential PET-MAD, and relaxed on the forces of r²SCAN+rVV10. The cations are in one fixed quasi-random arrangement. The film is a bulk cell with no surfaces, whose plane is held at this strain from the same composition's stress-free wurtzite phase (positive is tensile). Its height is free. Values in r²SCAN, PBEsol and LDA are each relaxed again in that functional, on its own lattice. Gaps are between the last filled and the first empty level on four k-points that include Γ, after a search for lower electronic states, and HSE06's are on the r²SCAN+rVV10 structures. Optical permittivities and Born charges are by perturbation theory, on k-points that our DFT code refines. The ions' harmonic response, the stiffness and the Berry phases are by finite differences on a shifted 2×2×2 k-mesh.", "definitions": "Permittivities are relative and at fixed strain, stiffnesses are at fixed field, and piezoelectric constants are the proper ones. All are those of one domain, with no part from moving walls, hopping defects or a change of phase. Axis 3 is c, from a cation to the anion that it bonds along c, and the tensors are averaged about it. d33f = e33/C33 and e31f = e31 − e33·C13/C33 are a clamped film's, kt² = e33²/(e33² + ε₀·ε33·C33), and the sound speed is the longitudinal one at open circuit. Stiffnesses are the slopes of the stress in the strained state, and C13 is that of σ3. The effective polar frequency is that at which one vibration with all the Born charges' strength would give the ions' part of the permittivity. The shifts are means along axis 3, for a field or a strain along it, and linearity is tested only there. Coordinations are Hoppe's effective ones.", "known_errors": ["Mean errors of r²SCAN+rVV10 against measurements at room temperature, with marks that were set beforehand: undoped wurtzites' stiffness, 5% on 15 values (mark 10%); undoped wurtzites' piezoelectric constants, 17% on 6 values (mark 20%); undoped wurtzites' static permittivity, 8% on 5 values (mark 15%); d33 in wurtzite alloys other than AlScN, 57% on 4 values (mark 30%), which misses; their gain in d33, 37% on 6 changes with doping (mark 50%); wurtzites' optical permittivity, 12% on 11 values (mark 10%) and 37% on 5 changes with doping (mark 50%), which misses.", "For GaN alone, the sizes were off by these amounts: static permittivity +0 to +1% (2 values); stiffness −2 to +5% (5 values); optical permittivity +1% (1 value).", "Most alloys' measured values are films' or resonators', and laboratories differ by up to about half, so that error may not all be the method's. Strained films, GaN's piezoelectric constants and hosts other than AlN, GaN and ZnO weren't checked against measurements.", "Against denser k-meshes, in three alloys, the semilocal permittivities, stiffnesses and e33 moved by 0.2% at most, and the shears' e by under 2%.", "In 8 polar cells VASP, along our DFT code's patterns of shifts, differed on average by 12.6% in the ions' part of ε33, 1.2% in e33 and 0.3% in C33.", "In 12 nitride alloys, the standard deviation between two or three quasi-random arrangements was 0 to 8% in e33, 1 to 12% in d33f and 0 to 5% in ε33."], "phases": {"wurtzite": {"static_permittivity_33": {"r²SCAN+rVV10": 14.42, "r²SCAN": 14.39, "PBEsol": 15.34, "LDA": 14.98}, "static_permittivity_11": {"r²SCAN+rVV10": 11.24, "r²SCAN": 11.35, "PBEsol": 11.88, "LDA": 11.49}, "optical_permittivity_33": {"r²SCAN+rVV10": 5.95, "r²SCAN": 5.93, "PBEsol": 6.52, "LDA": 6.37}, "optical_permittivity_11": {"r²SCAN+rVV10": 5.87, "r²SCAN": 5.86, "PBEsol": 6.37, "LDA": 6.25}, "e33_C_per_m2": {"r²SCAN+rVV10": 2.37, "r²SCAN": 2.26, "PBEsol": 2.38, "LDA": 2.51}, "e31_C_per_m2": {"r²SCAN+rVV10": -0.33, "r²SCAN": -0.28, "PBEsol": -0.32, "LDA": -0.38}, "e15_C_per_m2": {"r²SCAN+rVV10": -0.11, "r²SCAN": -0.09, "PBEsol": -0.11, "LDA": -0.14}, "d33f_pm_per_V": {"r²SCAN+rVV10": 11.25, "r²SCAN": 10.7, "PBEsol": 12.07, "LDA": 12.13}, "e31f_C_per_m2": {"r²SCAN+rVV10": -1.55, "r²SCAN": -1.4, "PBEsol": -1.57, "LDA": -1.73}, "thickness_coupling_kt2_percent": {"r²SCAN+rVV10": 17.3, "r²SCAN": 15.9, "PBEsol": 17.4, "LDA": 18.6}, "C33_GPa": {"r²SCAN+rVV10": 210, "r²SCAN": 211, "PBEsol": 197, "LDA": 207}, "C11_GPa": {"r²SCAN+rVV10": 268, "r²SCAN": 265, "PBEsol": 254, "LDA": 271}, "C12_GPa": {"r²SCAN+rVV10": 113, "r²SCAN": 108, "PBEsol": 107, "LDA": 117}, "C13_GPa": {"r²SCAN+rVV10": 108, "r²SCAN": 105, "PBEsol": 103, "LDA": 112}, "C44_GPa": {"r²SCAN+rVV10": 93, "r²SCAN": 93, "PBEsol": 87, "LDA": 91}, "sound_speed_along_c_km_per_s": {"r²SCAN+rVV10": 6.99, "r²SCAN": 6.98, "PBEsol": 6.77, "LDA": 6.9}, "gap_eV": {"r²SCAN+rVV10": 2.36, "r²SCAN": 2.37, "PBEsol": 1.93, "LDA": 2.12, "HSE06": 3.16}, "lattice_constants_A": {"r²SCAN+rVV10": [3.365, 5.047], "r²SCAN": [3.371, 5.066], "PBEsol": [3.366, 5.049], "LDA": [3.336, 4.998]}, "what_explains_them_in_r²SCAN+rVV10": {"c_over_a": 1.5, "mean_u": 0.3964, "least_and_most_buckling_of_a_column_A": [0.36, 0.58], "volume_per_cation_site_A3": 24.74, "density_g_per_cm3": 5.204, "by_element": {"Ga": {"coordination": 4.0, "bond_A": 1.979, "bader_charge_e": 1.64, "born_charge_11_33_e": [2.73, 2.82], "shift_against_N_pm_per_MV_per_cm": 0.31, "shift_against_N_pm_per_percent_of_strain": 1.15}, "Sc": {"coordination": 4.0, "bond_A": 2.107, "bader_charge_e": 1.91, "born_charge_11_33_e": [2.98, 3.46], "shift_against_N_pm_per_MV_per_cm": 0.58, "shift_against_N_pm_per_percent_of_strain": 2.71}, "N": {"coordination": 3.9, "bond_A": 2.004, "bader_charge_e": -1.71, "born_charge_11_33_e": [-2.8, -2.98]}}, "mean_stress_in_the_plane_GPa": 9.1, "effective_polar_frequency_11_33_per_cm": [506, 431], "ions'_part_of_the_permittivity_33": {"linear": 8.47, "between fields of ±1 MV/cm": 8.48}, "with_the_ions_clamped": {"e33_C_per_m2": -0.71, "C33_GPa": 349}, "ions'_part_of_e33_C_per_m2": {"linear": 3.08, "between strains of ±0.5%": 3.08}}}}, "changes": {"from": "GaN with Sc on 25% of the cation sites, as a (0001) film at 0% biaxial strain", "the wurtzite phase's static permittivity along c": {"r²SCAN+rVV10": 1.92, "r²SCAN": 1.82, "PBEsol": 2.13, "LDA": 2.16, "methods_agree_on_the_sign": "yes"}, "the wurtzite phase's e33, in C/m²": {"r²SCAN+rVV10": 0.85, "r²SCAN": 0.83, "PBEsol": 0.9, "LDA": 0.93, "methods_agree_on_the_sign": "yes"}, "the wurtzite phase's d33 with its plane clamped, in pm/V": {"r²SCAN+rVV10": 5.61, "r²SCAN": 5.39, "PBEsol": 6.3, "LDA": 6.25, "methods_agree_on_the_sign": "yes"}, "the wurtzite phase's thickness coupling kt², in %": {"r²SCAN+rVV10": 10.1, "r²SCAN": 9.5, "PBEsol": 10.6, "LDA": 11.0, "methods_agree_on_the_sign": "yes"}, "the wurtzite phase's C33, in GPa": {"r²SCAN+rVV10": -59, "r²SCAN": -59, "PBEsol": -59, "LDA": -62, "methods_agree_on_the_sign": "yes"}}, "r²SCAN+rVV10_structure_of_the_wurtzite_phase": {"cell_A": [[10.095, 0.0, 0.0], [0.0, 11.657, 0.0], [0.0, 0.0, 10.093]], "fractional_positions": {"Ga": "0.9986 0.0036 0.0018; 0.1631 0.2511 0.0011; 0.9992 0.1635 0.2529; 0.1619 0.4129 0.2504; 0.9943 0.0005 0.5033; 0.1543 0.2532 0.5035; 0.9949 0.1695 0.7530; 0.1598 0.4174 0.7526; 0.0005 0.4998 0.0019; 0.0031 0.6703 0.2538; 0.1565 0.9169 0.2548; 0.9947 0.4982 0.5028; 0.1573 0.7523 0.5077; 0.9913 0.6643 0.7502; 0.1604 0.9207 0.7500; 0.3311 0.1728 0.2609; 0.5033 0.4089 0.2583; 0.5093 0.2476 0.5052; 0.3343 0.4973 0.0070; 0.5007 0.7486 0.9994; 0.5077 0.9199 0.2546; 0.5101 0.7509 0.5034; 0.5018 0.9132 0.7491; 0.8361 0.2477 0.0033; 0.6685 0.1610 0.2545; 0.6731 0.9976 0.5066; 0.8337 0.2500 0.5026; 0.6756 0.1659 0.7518; 0.8371 0.4176 0.7561; 0.6643 0.5009 0.0003; 0.8382 0.7491 0.0036; 0.8367 0.9187 0.2532; 0.6772 0.5016 0.5040; 0.8339 0.7503 0.5013; 0.6761 0.6705 0.7553; 0.8399 0.9148 0.7516", "Sc": "0.1577 0.7511 0.9872; 0.3294 0.0020 0.0048; 0.5009 0.2536 0.9948; 0.3327 0.9949 0.4819; 0.3277 0.1654 0.7342; 0.5047 0.4200 0.7365; 0.3306 0.6727 0.2440; 0.3278 0.4962 0.4840; 0.3338 0.6665 0.7392; 0.6720 0.9957 0.9897; 0.8349 0.4134 0.2408; 0.6686 0.6691 0.2409", "N": "0.9991 0.0024 0.1956; 0.1636 0.2482 0.1967; 0.9965 0.1642 0.4460; 0.1490 0.4114 0.4423; 0.9975 0.0049 0.6958; 0.1497 0.2563 0.6953; 0.9986 0.1686 0.9465; 0.1659 0.4175 0.9482; 0.0098 0.5075 0.1941; 0.1578 0.7581 0.1942; 0.9983 0.6644 0.4484; 0.1494 0.9120 0.4476; 0.9977 0.5007 0.6969; 0.1525 0.7544 0.7057; 0.9867 0.6575 0.9419; 0.1569 0.9256 0.9430; 0.3315 0.0031 0.2209; 0.5006 0.2451 0.2050; 0.3310 0.1790 0.4597; 0.5147 0.4124 0.4570; 0.3325 0.9874 0.6929; 0.5126 0.2432 0.7008; 0.3241 0.1721 0.9421; 0.4995 0.4270 0.9436; 0.3342 0.4887 0.2099; 0.4997 0.7626 0.1930; 0.3320 0.6785 0.4579; 0.5164 0.9123 0.4478; 0.3210 0.4938 0.6888; 0.5153 0.7509 0.6966; 0.3378 0.6610 0.9545; 0.4965 0.9081 0.9421; 0.6699 0.9993 0.1975; 0.8336 0.2377 0.1965; 0.6704 0.1625 0.4494; 0.8339 0.4147 0.4473; 0.6718 0.9986 0.7033; 0.8338 0.2527 0.6963; 0.6774 0.1701 0.9440; 0.8339 0.4150 0.9539; 0.6562 0.4939 0.1936; 0.8452 0.7565 0.1964; 0.6709 0.6649 0.4471; 0.8341 0.9158 0.4473; 0.6832 0.5087 0.6984; 0.8352 0.7528 0.6945; 0.6702 0.6680 0.9532; 0.8471 0.9093 0.9439"}}, "run_times": ["one phase's search with PET-MAD, and its r²SCAN+rVV10 relaxations in our DFT code, 2 runs (96 atoms): 131 to 198 s each on 4 vCPUs (AMD EPYC).", "one phase's r²SCAN+rVV10 relaxations in our DFT code as a clamped film, with starts and steps from PET-MAD (96 atoms): 229 s on 8 vCPUs (AMD EPYC).", "r²SCAN+rVV10 relaxations and responses to fields and strains, for 1 phase, in our DFT code (96 atoms): 123 s on one H200.", "the phases relaxed again in r²SCAN, in our DFT code, with steps from PET-MAD (96 atoms): 117 s on 8 vCPUs (AMD EPYC).", "r²SCAN relaxations and responses to fields and strains, for 1 phase, in our DFT code (96 atoms): 85 s on one H200.", "the phases relaxed again in PBEsol, in our DFT code, with steps from PET-MAD (96 atoms): 76 s on 8 vCPUs (AMD EPYC).", "PBEsol relaxations and responses to fields and strains, for 1 phase, in our DFT code (96 atoms): 64 s on one H200.", "the phases relaxed again in LDA, in our DFT code, with steps from PET-MAD (96 atoms): 80 s on 8 vCPUs (AMD EPYC).", "LDA relaxations and responses to fields and strains, for 1 phase, in our DFT code (96 atoms): 76 s on one H200.", "HSE06 single points in our DFT code, with a search for lower electronic states (96 atoms): 18 s on one H200."]}